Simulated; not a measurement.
{"formula": "Y6TcI10", "space_group": "P-1", "property": "relaxed structure and formation energy", "method": {"name": "r²SCAN+rVV10", "program": "our DFT code", "known_error": "On compounds with a large volume per atom in our tests, it missed measured formation enthalpies by 0.06 eV per atom and volumes by 1.7% on average. Its competing phases and elements may have used any of our builds. Put on one zero, their energies agreed within 0.13 meV per atom in nine of ten, but about one magnetic run in fifty ended in another state."}, "notes": ["A learned potential took the relaxation's first steps, and DFT finished it. No distortion of lower symmetry was looked for, except any that an order of spins or orbitals brings, so the crystal may be unstable against one.", "The values with spin–orbit coupling rest on a further run, with no atom moved and the spins started along c. All the others leave it out. In our tests on six compounds, our DFT code and VASP differed by 0.01 eV per atom on average in the coupling's effect on the formation energy.", "The hull is built from a list of measured and predicted phases of these elements, in the same method. Most of those were relaxed by a learned potential and then loosely by DFT, which in a few left the potential's cell as it was.", "In our tests the cohesive energies of 22 transition metals missed by 0.4 eV per atom on average, and a compound carries its elements' errors in proportion.", "The density takes Tc's mass number as 98.", "A label such as Y1 counts that element's sites, in the structure's order.", "Our list of phases has no other structure of this formula, so none was compared.", "Technetium has no stable isotope, so this crystal is radioactive.", "Its gap is called direct or indirect in the zone of the magnetic cell, which is twice as large as the crystal's primitive cell and folds its bands.", "r²SCAN+rVV10 can choose the wrong magnetic order, or give one to a crystal that really has none."], "caution": "Some of these results are doubtful; see the notes after them.", "structure": {"cell": {"a": 7.601, "b": 9.576, "c": 9.59, "alpha": 107.65, "beta": 97.23, "gamma": 105.2}, "sites": [["Y", "2i", 0.0263, 0.7112, 0.9127], ["Y", "2i", 0.1125, 0.0381, 0.7559], ["Y", "2i", 0.355, 0.1286, 0.1681], ["Tc", "1a", 0, 0, 0], ["I", "2i", 0.0892, 0.3711, 0.8156], ["I", "2i", 0.2055, 0.7312, 0.6413], ["I", "2i", 0.2711, 0.0907, 0.4654], ["I", "2i", 0.3654, 0.4619, 0.2773], ["I", "2i", 0.4521, 0.8123, 0.0939]], "relaxed_in": "r²SCAN+rVV10", "before_relaxation": {"source": "a guess, made by putting other elements into another crystal's structure, and relaxing or resizing it with learned potentials", "space_group": "P-1", "cell": {"a": 7.701, "b": 9.609, "c": 9.68, "alpha": 107.17, "beta": 96.82, "gamma": 104.62}, "sites": [["Y", "2i", 0.031, 0.7218, 0.918], ["Y", "2i", 0.113, 0.0415, 0.7598], ["Y", "2i", 0.3513, 0.1266, 0.1679], ["Tc", "1a", 0, 0, 0], ["I", "2i", 0.0883, 0.3726, 0.8181], ["I", "2i", 0.2183, 0.7401, 0.6505], ["I", "2i", 0.2619, 0.0882, 0.4635], ["I", "2i", 0.3501, 0.4545, 0.2763], ["I", "2i", 0.4547, 0.8126, 0.0927]]}}, "values": {"formation_energy_eV_per_atom": -1.348, "energy_above_hull_meV_per_atom": 0, "cohesive_energy_eV_per_atom": 4.13, "band_gap_eV": 0.7, "gap_is_direct": false, "least_direct_gap_eV": 0.76, "density_g_per_cm3": 5.04, "volume_Å3_per_atom": 36.8, "magnetic_order": "antiferromagnetic", "kind_of_order_is_decided_in_this_method": true, "net_moment_μB_per_formula_unit": 0.0, "formation_energy_with_spin_orbit_eV_per_atom": -1.332, "band_gap_with_spin_orbit_eV": 0.69, "dimensions_of_bonding": 3, "is_polar": false, "nearest_neighbours_Å": {"Y–Tc": 2.68, "Y–I": 3.02}, "neighbours": {"Y1, Y2 and Y3": "1 Tc at 2.68 to 2.71 Å and 5 I at 3.02 to 3.31 Å", "Tc": "6 Y (2 at 2.68, 2 at 2.70 and 2 at 2.71 Å) [octahedron, angles 87 to 93°]", "I1, I2 and I3": "3 Y at 3.08 to 3.31 Å", "I4": "2 Y at 3.02 Å (76° apart)", "I5": "4 Y (2 at 3.18, 1 at 3.20 and 1 at 3.22 Å)"}, "shortest_distances_of_other_pairs_Å": {"Y–Y": 3.72}, "lowest_mixture_of_other_formulas": [{"formula": "YI2", "space_group": "R3m", "share_of_atoms": 0.618, "formation_energy_eV_per_atom": -1.493, "structure_is_from": "Alexandria"}, {"formula": "Y4TcI5", "space_group": "P4_2/nnm", "share_of_atoms": 0.294, "formation_energy_eV_per_atom": -1.173, "structure_is_by_analogy": true}, {"formula": "YTcI", "space_group": "R-3m", "share_of_atoms": 0.088, "formation_energy_eV_per_atom": -0.839, "structure_is_from": "OQMD"}], "energy_above_that_mixture_meV_per_atom": -7}, "notes_on_the_results": {"notes": ["Through its 5 I, Y1 shares edges with 2 Y, and corners with 6 Y (Y–I–Y 75 to 172°). Through its 5 I, Y2 shares edges with 2 Y, and corners with 7 Y (Y–I–Y 75 to 172°). Through its 5 I, Y3 shares edges with 3 Y, and corners with 5 Y (Y–I–Y 75 to 171°). That count leaves out Tc.", "The formation energy is relative to hcp Y (ferromagnetic in r²SCAN+rVV10, unlike the real metal; the moments lower that metal by about 40 meV per Y atom), hcp Tc and solid I₂.", "Where a spin is spread over several atoms, as here, the gap in r²SCAN+rVV10 was typically about half of HSE06's in our tests."]}, "run_times": {"relaxation_and_ground_state": ["The learned potential PET-MAD, first guess at the structure, which DFT may not use (17 atoms): 11 s on 4 vCPUs (AMD EPYC).", "Our DFT code, r²SCAN+rVV10 single point, 45 runs: from 10 s (17 atoms, 36 k-points, light settings) to 1.8 min (17 atoms, 36 k-points, spin-polarised, light settings) on 16 vCPUs, summing to 21 min.", "Our DFT code, r²SCAN+rVV10 relaxation, 4 runs (spin-polarised): from 29 s (17 atoms, 36 k-points, 6 steps) to 2.4 min (34 atoms, 48 k-points, 4 steps) on 16 vCPUs, summing to 4.6 min.", "Our DFT code, r²SCAN+rVV10 single point with band energies, 4 runs (34 atoms, spin-polarised): from 97 s (12 k-points, bands at 13 k-points) to 9.8 min (48 k-points, bands at 61 k-points) on 16 vCPUs, summing to 16 min.", "Our DFT code, r²SCAN+rVV10+SOC single point with band energies (34 atoms, 12 k-points, bands at 13 k-points): 3.1 min on 16 vCPUs (Intel Xeon).", "Together these used 12 vCPU-hours."]}}